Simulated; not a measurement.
{"formula": "ScPd7Au4", "space_group": "P-1", "property": "plasma frequency and Fermi velocity", "method": {"name": "r²SCAN", "program": "The DFT code and BoltzTraP2 26.3.1", "known_error": "In our tests on 28 metals, its plasma frequencies missed the measured ones by 13% in the median and were mostly too high, most of all in the magnets Fe and FeSn, at 1.7 and 2.6 times the measured."}, "notes": ["BoltzTraP2 interpolated the bands from 13796 irreducible k-points. The sums over the Fermi surface are at 300 K, without spin–orbit coupling. The plasma frequency is Drude's, unscreened. All electrons are taken to have one mean free path λ, which isn't calculated. Correlations that make electrons heavier are left out."], "structure": {"cell": {"a": 4.896, "b": 5.664, "c": 7.518, "alpha": 101.7, "beta": 109.12, "gamma": 90.35}, "sites": [["Sc", "1a", 0, 0, 0], ["Pd", "1c", 0, 0.5, 0], ["Pd", "2i", 0.0019, 0.6742, 0.674], ["Pd", "2i", 0.4963, 0.0799, 0.3277], ["Pd", "2i", 0.4986, 0.2487, 0.0003], ["Au", "2i", 0.001, 0.1702, 0.6671], ["Au", "2i", 0.4989, 0.5783, 0.3306]], "relaxed_in": "r²SCAN", "starting_structure": "a calculated one from the Alexandria database"}, "values": {"plasma_frequency_eV": 4.65, "rms_fermi_velocity_1e5_m_per_s": 6.47, "resistivity_times_mean_free_path_1e-16_ohm_m2": 15.6, "lowest_plasma_frequency_eV": 3.85, "highest_plasma_frequency_eV": 5.38, "resistivity_times_mean_free_path_along_best_axis_1e-16_ohm_m2": 12.1, "resistivity_times_mean_free_path_along_worst_axis_1e-16_ohm_m2": 22.3}, "ground_state": {"method": "r²SCAN", "program": "dft", "energy_above_hull_meV_per_atom": 13, "magnetic_order": "none"}, "notes_on_the_results": {"notes": ["The plasma frequency is 5.38 eV at 21° from [011], 4.59 at 21° from [110] and 3.85 at 16° from [101], with a root mean square of 4.65. On their own k-mesh, these sums have 0.32 states per eV and atom at the Fermi level.", "The resistivity times λ is 12.1 × 10⁻¹⁶ Ω m² at 20° from [1−1−1], 15.3 at 14° from [110] and 22.3 at 15° from [101], with a harmonic mean of 15.6."]}, "run_times": {"this_property": ["r²SCAN single point with band energies, 31 runs (12 atoms, 240 k-points): from 23 s (bands at 196 k-points) to 48 s (bands at 812 k-points) on 16 vCPUs (AMD EPYC), summing to 20 min.", "BoltzTraP2, band interpolation and Boltzmann transport, 3 runs (12 atoms, 8 bands): from 8 s (196 irreducible k-points) to 12 s (1,410 irreducible k-points) on 4 vCPUs (AMD EPYC), summing to 28 s.", "BoltzTraP2, band interpolation and Boltzmann transport, 2 runs (12 atoms, 8 bands): 3.1 min (4,578 irreducible k-points) and 9.8 min (13,796 irreducible k-points) on 32 vCPUs.", "Together these used 12 vCPU-hours."]}}